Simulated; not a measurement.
{"formula": "SrCu4As2", "space_group": "R-3m", "property": "Seebeck coefficient against doping and temperature", "of": {"carriers": "holes"}, "method": {"name": "Boltzmann equation at a constant relaxation time, on r²SCAN's bands with spin–orbit coupling", "program": "The DFT code and BoltzTraP2 26.3.1", "known_error": "In our tests on six undoped semimetals at 300 K, it had the wrong sign in four, and missed the measured coefficients by 9 to 177 μV/K. In later tests with the DFT code on ScAs and WSi₂, whose bands overlap by over 1 eV, it had the right signs, and missed their small coefficients by up to 7 μV/K. Our only test on a doped crystal whose bands overlap by over 0.1 eV in r²SCAN was Cu₃SbSe₄, which is really a semiconductor, and there it missed measured coefficients by up to 340 μV/K."}, "notes": ["Each mass is that of one parabolic band with as many holes and the same conductivity or Seebeck coefficient. Those are of the holes alone, and count the undoped crystal's own among them.", "The values without an axis are for grains of all orientations side by side.", "While one sign of carrier conducts, the coefficient depends on how the relaxation time changes with energy, and not on its length. The second set of values has scattering in proportion to the density of states, which in doped crystals missed measurements by more, nearly always falling short, and sometimes had the wrong sign. Among undoped semimetals it had the measured sign in CoSi, NbP, NbAs, TaAs and ScAs, but on r²SCAN's bands not in Fe₂VAl.", "Doping only moves the Fermi level in the static crystal's bands, which is crude at 10²¹ per cm³. Phonon drag and polarons are left out, and whether the crystal can be so doped or so heated isn't calculated."], "caution": "Some of these results are doubtful; see the notes after them.", "structure": {"cell": {"a": 4.159, "c": 23.598}, "sites": [["Sr", "3a", 0, 0, 0], ["Cu", "6c", 0, 0, 0.1447], ["Cu", "6c", 0, 0, 0.4412], ["As", "6c", 0, 0, 0.2476]], "relaxed_in": "r²SCAN", "starting_structure": "a measured one from the Crystallography Open Database"}, "values": {"net_doping_per_cm3": [1e+18, 1e+19, 1e+20, 1e+21], "seebeck_coefficient_microvolt_per_K": {"300 K": [-13, -13, -14, -10], "600 K": [-19, -19, -19, -13], "900 K": [-19, -19, -19, -11]}, "seebeck_coefficient_with_scattering_by_density_of_states_microvolt_per_K": {"300 K": [-19, -19, -19, -19], "600 K": [-30, -30, -30, -25], "900 K": [-35, -35, -35, -28]}, "seebeck_coefficient_by_axis_microvolt_per_K": {"a": {"300 K": [-8, -8, -8, -2], "600 K": [-7, -7, -6, 3], "900 K": [-1, -1, 0, 10]}, "c": {"300 K": [-28, -28, -29, -38], "600 K": [-51, -51, -52, -66], "900 K": [-68, -68, -69, -84]}}, "conductivity_over_relaxation_time_1e18_per_ohm_m_s": {"300 K": [170, 170, 170, 150], "600 K": [170, 170, 170, 150], "900 K": [170, 170, 170, 160]}, "conductivity_over_relaxation_time_by_axis_1e18_per_ohm_m_s": {"a": {"300 K": [180, 180, 180, 170], "600 K": [180, 180, 180, 180], "900 K": [190, 190, 190, 190]}, "c": {"300 K": [140, 140, 140, 99], "600 K": [140, 140, 140, 100], "900 K": [150, 140, 140, 110]}}, "undoped_seebeck_coefficient_microvolt_per_K": {"300 K": -13, "600 K": -19, "900 K": -19}, "undoped_seebeck_coefficient_with_scattering_by_density_of_states_microvolt_per_K": {"300 K": -19, "600 K": -30, "900 K": -35}, "undoped_seebeck_coefficient_by_axis_microvolt_per_K": {"a": {"300 K": -8, "600 K": -7, "900 K": -1}, "c": {"300 K": -28, "600 K": -51, "900 K": -68}}, "undoped_conductivity_over_relaxation_time_1e18_per_ohm_m_s": {"300 K": 170, "600 K": 170, "900 K": 170}, "undoped_conductivity_over_relaxation_time_by_axis_1e18_per_ohm_m_s": {"a": {"300 K": 180, "600 K": 180, "900 K": 190}, "c": {"300 K": 140, "600 K": 140, "900 K": 150}}, "undoped_carriers_of_each_sign_per_cm3": {"300 K": 1.3e+21, "600 K": 1.4e+21, "900 K": 1.5e+21}, "fermi_level_below_the_valence_band_top_eV": {"300 K": [0.52, 0.52, 0.53, 0.6], "600 K": [0.52, 0.52, 0.52, 0.59], "900 K": [0.51, 0.51, 0.52, 0.59]}, "conductivity_mass_in_electron_masses": {"300 K": [0.48, 0.48, 0.48, 0.56], "600 K": [0.5, 0.5, 0.5, 0.57], "900 K": [0.52, 0.52, 0.53, 0.58]}, "seebeck_mass_in_electron_masses": {"300 K": [0.46, 0.46, 0.46, 0.73], "600 K": [0.63, 0.63, 0.65, 0.89], "900 K": [0.77, 0.78, 0.79, 0.98]}, "overlap_of_these_bands_eV": 0.86}, "ground_state": {"method": "r²SCAN", "program": "dft", "energy_above_hull_meV_per_atom": 28, "magnetic_order": "none"}, "notes_on_the_results": {"notes": ["The undoped crystal's own electrons and holes change the coefficient by 10 μV/K or more up to 10²¹ per cm³ at 300 K, up to 10²¹ at 600 K and up to 10²¹ at 900 K, and the second set's often at heavier doping and lower temperature too. Those values, of which some even have their sign reversed, hang on the overlap, and on giving electrons and holes the same relaxation time. r²SCAN can close a real gap. HSE06 gives these bands no gap.", "The bands have an overlap of 0.86 eV, against an overlap of 0.83 eV without spin–orbit coupling. A narrow gap or an overlap can change much with the method, and these results with it.", "Within 0.3 eV of their top, the valence bands have maxima at a point near k = (0, 0, 0.19) (2 valleys). Here k is in the reciprocal axes of the conventional cell. Valleys with a barrier of under 15 meV between them count as one.", "BoltzTraP2 interpolated the bands from 802 k-points that symmetry leaves distinct, and misses further points in and around the overlap by about 3 meV.", "If the real crystal has a gap, even HSE06 may leave it too narrow or closed, since the structure was relaxed without one, which can move the bonds that set it.", "The undoped values hang on the overlap, and the coefficient above all on the assumption that electrons and holes have the same relaxation time.", "No doping that was calculated gives the coefficient the carriers' own sign, so they have no power factor."]}, "run_times": {"this_property": ["r²SCAN+SOC single point with band energies, 4 runs (7 atoms, 500 k-points): from 18 s (bands at 48 k-points) to 52 s (bands at 254 k-points) on 16 vCPUs (AMD EPYC), summing to 2.6 min.", "BoltzTraP2, band interpolation and Boltzmann transport (7 atoms, 8 bands, 802 irreducible k-points): 34 s on 4 vCPUs (Intel Xeon).", "BoltzTraP2, band interpolation and search for valleys (7 atoms, 8 bands, 802 irreducible k-points): 29 s on 4 vCPUs (Intel Xeon).", "Together these used 47 vCPU-minutes."]}}